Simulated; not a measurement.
{"formula": "Zr8C3As2N3", "space_group": "P-3m1", "property": "optical response and colour of a metal", "method": {"name": "r²SCAN", "program": "dft", "known_error": "In our tests on 21 metals, its reflectance near 633 nm missed the measured one by 4 percentage points in the median, but by 19 to 28 in copper, TiN and AuAl₂, and in an earlier test by 38 in VN."}, "notes": ["The spectrum is that of independent particles, without local fields or spin–orbit coupling. The free electrons' damping isn't calculated, but taken as 0.1 eV. The transitions between bands are smeared by 0.1 eV, and their lifetimes, which would smooth peaks and dips, are left out.", "A reflectance is a flat surface's at normal incidence, and the colour is that of its mirror reflection in daylight. They and ε are means over polarisations. The film is free-standing and has that mean ε, and the sunlight is AM1.5G. The sphere is far smaller than the wavelength, and a value for a range is a mean over photon energy.", "The lowest plasmon is taken as the first energy at which ε₁ rises through zero with an ε₂ under 2, or under 5 if that zero is sharp. The strongest peak of energy loss can lie far higher. Over 8 eV ε₁ often grazes zero, so the plasmon can be many eV wide, and another zero could have counted. Its energy hasn't been tested against measurement."], "structure": {"cell": {"a": 3.377, "c": 23.161}, "sites": [["Zr", "2c", 0, 0, 0.17], ["Zr", "2c", 0, 0, 0.336], ["Zr", "2d", "1/3", "2/3", 0.0566], ["Zr", "2d", "1/3", "2/3", 0.4429], ["C", "1a", 0, 0, 0], ["C", "2d", "1/3", "2/3", 0.8811], ["As", "2d", "1/3", "2/3", 0.2542], ["N", "1b", 0, 0, 0.5], ["N", "2d", "1/3", "2/3", 0.6104]], "relaxed_in": "r²SCAN", "starting_structure": "a calculated one from the Open Quantum Materials Database"}, "values": {"unscreened_plasma_energy_of_free_electrons_eV": 2.93, "least_unscreened_plasma_energy_over_polarisations_eV": 1.54, "polarisation_of_plasmon_and_onset": "across c", "lowest_plasmon_eV": 20.08, "interband_onset_eV": null, "reflectance_percent": {"450 nm": 38, "550 nm": 50, "633 nm": 60, "650 nm": 61}, "permittivity_at_633_nm": {"ε1": -6.6, "ε2": 16}, "interband_ε2": {"0.5 eV": 96, "0.75 eV": 41, "1 eV": 33, "1.25 eV": 27, "1.5 eV": 30, "2 eV": 15, "3 eV": 9.2, "5 eV": 8.1}, "plasmonic_quality_−ε1/ε2_at_633_nm": 0.42, "colour_CIELAB": {"L*": 76, "a*": 5, "b*": 13, "C*": 14}, "sunlight_absorbed_by_an_opaque_piece_percent": 42, "daylight_through_a_10_nm_film_percent": 36, "width_of_hyperbolic_range_eV": 0.0, "absorption_of_a_small_sphere_in_water_um2_per_um3": {"400 to 700 nm": 22, "700 to 1350 nm": 4.9}, "mean_interband_ε2_from_800_to_2500_nm": 39}, "ground_state": {"method": "r²SCAN", "program": "dft", "energy_above_hull_meV_per_atom": 97, "magnetic_order": "none"}, "notes_on_the_results": {"notes": ["The free electrons' plasma energy is 2.93 eV (3.4 across c and 1.5 along c). The plasmon is given for light polarised across c, where the crystal conducts best. That polarisation's ε₁ first rises through zero at 2.45 eV, but with an ε₂ of 8.0 that is too damped to count as a plasmon. The lowest zero that is sharp, or has little loss, is the plasmon at 20.08 eV.", "For light polarised across c, the ε₂ of the transitions between bands is already over 1 at 0.3 eV, the lowest energy that is looked at, so no onset is given. A clear window, in which it stays under 1 just above the plasmon, is looked for only where the plasmon lies under 5 eV.", "At 633 nm, depending on the polarisation, it reflects 58% across c and 63% along c, a contrast of 5 points.", "The absorption of a small sphere of it in water has no strong, clear peak between 0.5 and 5 eV, but rises to 45 μm² per μm³ by 5 eV. The sphere's plasmon needs ε₁ near −3.5 and a small ε₂.", "From 0.3 eV, the lowest energy that is looked at, to 1.64 eV, ε₁ is negative for one polarisation and positive for another, and that is the widest of several such stretches. But to count as hyperbolic it has to be larger in size than ε₂ in both, and no such range is 0.05 eV wide. Within that stretch it comes nearest at 1.20 eV, where ε is −9.9 + 25i across c and 11 + 34i along c."]}, "run_times": {"this_property": ["r²SCAN single point with independent-particle optics (16 atoms, 338 k-points, 188 bands, k·p interpolation between the k-points): 3.3 min on 4 vCPUs (Intel Xeon)."]}}